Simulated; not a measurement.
{"formula": "RuP2O7", "space_group": "P-1", "property": "surface energy and band edges", "of": {"face": "(0 1 1)", "termination": "half a plane of O, with P at 0.92 Å, half a plane of O at 1.24 Å and 2 O at 1.73 Å beneath it as cut"}, "method": {"name": "r²SCAN on a slab, with HSE06 for the band edges that are marked so", "program": "dft", "known_error": "Magnets with a gap are untested, and on ten faces of other crystals ionisation energies were on average 0.8 eV too low in r²SCAN and 0.4 eV off in HSE06, and up to 1.7 and 1.1 too low."}, "notes": ["The cut parts groups that share a corner in the crystal, and leaves the bridging O on only one of them. Such a face may bond again in a way that wasn't found, and lie much lower.", "The slab was started in the crystal's magnetic order, and no other was tried at the face.", "The moments are sizes, for each element's outermost atoms, however deep those lie. Each is within a sphere whose radius is about 0.4 of its atom's shortest bond, so a change in that bond at the face changes the value by that alone.", "The cut isn't flat, but goes round some atoms.", "The cut breaks 3.9 P–O (1.60 Å) and 3.9 Ru–O (1.99 Å) bonds per nm², for the two new faces together.", "The slab's atoms weren't shaken in DFT, so any distortion that orders the orbitals at the face may have been missed. In our tests with a U on six faces whose ions have a choice of orbitals, shaking lowered two surface energies, by 12 and 23%.", "The slab is bare and stoichiometric. A learned potential (PET-OMat) chose its cut and starting positions, from which r²SCAN relaxed it, with its middle held. A reconstruction may have been missed.", "The remaining notes are on the crystal's structure and ground state.", "r²SCAN can choose the wrong magnetic order, or give one to a crystal that really has none."], "caution": "Some of these results are doubtful; see the notes after them.", "values": {"surface_energy_J_per_m2": 0.95, "ionisation_energy_eV": 8.14, "electron_affinity_eV": 7.49, "ionisation_energy_hse06_eV": 9.5, "electron_affinity_hse06_eV": 7.23, "gap_at_face_eV": 0.65, "tensile_surface_stress_averaged_over_directions_N_per_m": 0.9, "outer_atoms_move_out_from_slab_middle_A": {"O": -0.51}, "moment_within_spheres_of_topmost_atoms_μB": {"Ru": 1.08}, "their_moment_within_spheres_in_the_crystal_μB": {"Ru": 1.12}}, "structure": {"cell": {"a": 4.809, "b": 6.881, "c": 7.978, "alpha": 91.79, "beta": 92.15, "gamma": 107.31}, "sites": [["Ru", "1a", 0, 0, 0], ["Ru", "1h", 0.5, 0.5, 0.5], ["P", "2i", 0.0387, 0.6478, 0.2692], ["P", "2i", 0.3829, 0.7457, 0.8135], ["O", "2i", 0.116, 0.3308, 0.571], ["O", "2i", 0.13, 0.8409, 0.1734], ["O", "2i", 0.1789, 0.5234, 0.8527], ["O", "2i", 0.1992, 0.8919, 0.8295], ["O", "2i", 0.3088, 0.5796, 0.3034], ["O", "2i", 0.3703, 0.2212, 0.0546], ["O", "2i", 0.4698, 0.7427, 0.6318]], "relaxed_in": "r²SCAN", "starting_structure": "a calculated one from the Open Quantum Materials Database", "slab": {"atoms": 200, "thickness_A": 24.8, "surface_cell": {"a": 9.62, "b": 10.99, "gamma": 73.8}}}, "ground_state": {"method": "r²SCAN", "program": "dft", "energy_above_hull_meV_per_atom": 0, "magnetic_order": "antiferromagnetic"}, "notes_on_the_results": {"notes": ["Relaxing moves P atoms by up to 1.9 Å, so the values are of a face that has rearranged, and may no longer end as it was cut.", "The surface energy isn't converged with thickness, or else the two slabs' spins or orbitals are in different states: a thinner slab gives 1.03 J/m².", "The surface stress isn't converged with thickness: a thinner slab gives 1.2 N/m.", "The remaining notes are on the crystal's structure and ground state.", "Without a U, the gap in r²SCAN of a compound with moments on an open d shell can be several times too narrow.", "The ground state leaves out spin–orbit coupling, which is strong on Ru, and can change or remove the moments, and with them the order and any gap."]}, "run_times": {"this_property": ["The learned potential PET-OMat, first guess at the structure, which DFT may not use (40 atoms): 12 s on 4 vCPUs (Intel Xeon).", "The learned potential PET-OMat, screening and relaxations of candidate slabs, 5 runs: from 8 s (at most 96 atoms) to 14 min (at most 200 atoms, 10 faces) on 16 vCPUs, summing to 29 min.", "r²SCAN relaxation in a fixed cell, 10 runs (spin-polarised, cell with vacuum): from 4.7 min (120 atoms, 9 k-points, 8 steps) to 24 min (120 atoms, 20 k-points, 8 steps) on 16 vCPUs, summing to 2.1 h.", "r²SCAN single point, 17 runs (spin-polarised): from 16 s (40 atoms, 72 k-points) to 26 min (120 atoms, 36 k-points, cell with vacuum) on 16 vCPUs, summing to 2.1 h.", "r²SCAN single point with band energies, 6 runs (spin-polarised): from 19 s (40 atoms, 18 k-points, bands at 1 k-point) to 34 min (160 atoms, 36 k-points, bands at 14 k-points, cell with vacuum) on 16 vCPUs, summing to 82 min.", "HSE06 single point with band energies (40 atoms, 18 k-points, bands at 5 k-points, spin-polarised): 2.4 min on 32 vCPUs (Intel Xeon).", "HSE06 single point, 4 runs (spin-polarised, cell with vacuum): from 7.8 min (120 atoms, 4 k-points) to 38 min (120 atoms, 6 k-points) on 16 vCPUs, summing to 77 min.", "Together these used 119 vCPU-hours.", "These runs were for 4 cuts of its faces together."]}}